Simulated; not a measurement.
{"formula": "Sm2TmIn3Se6", "space_group": "C2/m", "property": "effective masses", "method": {"name": "r²SCAN+rVV10 without spin–orbit coupling or phonons, as the bare bands' conductivity masses, averaged over each edge's carriers at 300 K", "program": "Our DFT code and BoltzTraP2 26.3.1", "known_error": "We have no test with 4f electrons in the core, and in our tests against HSE06 with spin–orbit coupling, r²SCAN's mean masses were 8% off for the electrons of 12 semiconductors and 13% off for the holes of nine, which were mostly too light."}, "notes": ["A carrier's mass is the harmonic mean over directions.", "The distance to the next band is the least at one k-point, among the states within 0.1 eV of the edge.", "Spin–orbit coupling on its heavy atoms can change the masses markedly.", "Real 4f levels, which are left out, can lie within the gap, and then take the place of a band edge.", "Coordinates of k are in the reciprocal axes of the conventional cell.", "The remaining notes are on the crystal's structure and ground state.", "Sm and Tm are calculated as trivalent, with their 4f electrons held in the core, so those moments and levels are left out. Their PAW files are pslibrary's, regenerated with an added f projector that was set by agreement with VASP.", "Sm's empty 4f level may really lie below the conduction band, and narrow the gap. Tm's empty 4f level may really lie below the conduction band, and narrow the gap."], "caution": "The crystal's structure or ground state is in some doubt; see the notes after the results.", "structure": {"cell": {"a": 7.165, "b": 12.403, "c": 8.031, "beta": 107.27}, "sites": [["Sm", "4g", 0, 0.3334, 0], ["Tm", "2a", 0, 0, 0], ["In", "2d", 0, 0.5, 0.5], ["In", "4h", 0, 0.1682, 0.5], ["Se", "4i", 0.2532, 0, 0.7862], ["Se", "8j", 0.2323, 0.1621, 0.2107]], "relaxed_in": "r²SCAN+rVV10", "starting_structure": "a calculated one from the Alexandria database"}, "values": {"electron_mass_mₑ": 0.72, "electron_masses_by_direction_mₑ": {"along a": 0.47, "along b": 0.54, "normal to the ab plane": 5.2}, "electron_density_of_states_mass_mₑ": 2.7, "effective_density_of_conduction_states_at_300_K_per_cm3": 1.1e+20, "conduction_bottom_at": "zone-boundary point k = (0.5, 0.5, −0.5)", "distance_to_the_next_conduction_band_eV": 0.18, "hole_mass_mₑ": 0.23, "hole_masses_by_direction_mₑ": {"normal to the ab plane": 0.13, "along a": 0.36, "along b": 0.37}, "hole_density_of_states_mass_mₑ": 0.25, "effective_density_of_valence_states_at_300_K_per_cm3": 3.1e+18, "valence_top_at": "zone-boundary point k = (0, 0, 0.5)", "distance_to_the_next_valence_band_eV": 1.58}, "ground_state": {"method": "r²SCAN+rVV10", "program": "our DFT code", "energy_above_hull_meV_per_atom": 60, "magnetic_order_without_4f_moments": "none"}, "notes_on_the_results": {"notes": ["The remaining notes are on the crystal's structure and ground state.", "At its size, the gap in r²SCAN+rVV10 is typically 20 to 40% too narrow, by our tests, and can be under half the real one."]}, "run_times": {"this_property": ["Our DFT code, r²SCAN+rVV10 single point with band energies, 6 runs (12 atoms, 84 k-points): from 9 s (bands at 55 k-points) to 23 s (bands at 320 k-points) on 16 vCPUs (AMD EPYC), summing to 1.8 min.", "BoltzTraP2, band interpolation and Boltzmann transport (12 atoms, 5 bands, 689 irreducible k-points): 24 s on 4 vCPUs (AMD EPYC).", "Together these used 30 vCPU-minutes."]}}